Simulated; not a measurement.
{"formula": "Hf2Zr2Co2In5", "space_group": "P2/m", "property": "magnetic moments under pressure", "method": {"name": "r²SCAN, from cells of slightly less and more volume with the shape and atoms relaxed, at 0 K", "program": "dft", "known_error": "In our tests of r²SCAN on three strongly magnetic metals, the net moment's fall with pressure was within 12% of the measured one in two of them, but three times too small in YFe₂, and in 29 crystals whose d ln m/d ln V was 1 or more, another meta-GGA found no magnetic order in half, and typically differed by a factor of two in the rest."}, "notes": ["The values leave out spin–orbit coupling.", "The remaining notes are on the crystal's structure and ground state.", "r²SCAN puts the magnetic metals Cr, Fe and Co too low in energy beside many of their compounds, so one that has been made can seem unstable, most of all where that element is among its competing phases.", "r²SCAN can give a metal moments that are too large, or that the real one lacks, and can choose the wrong order."], "values": {"log_moment_slope_with_log_volume": 1.91, "hydrostatic_bulk_modulus_GPa": 102}, "structure": {"cell": {"a": 7.5, "b": 3.243, "c": 9.102, "beta": 94.26}, "sites": [["Hf", "2m", 0.3012, 0, 0.5608], ["Zr", "2m", 0.3162, 0, 0.1534], ["Co", "2n", 0.4249, 0.5, 0.3663], ["In", "1b", 0, 0.5, 0], ["In", "2n", 0.04, 0.5, 0.3332], ["In", "2n", 0.3408, 0.5, 0.8561]], "relaxed_in": "r²SCAN", "starting_structure": "a calculated one, made by putting other elements into a structure from the Materials Project or the Crystallography Open Database and relaxing it with the learned potential PET-OMat"}, "ground_state": {"method": "r²SCAN", "program": "dft", "energy_above_hull_meV_per_atom": 1, "magnetic_order": "antiferromagnetic"}, "notes_on_the_results": {"notes": ["With 2% less and more volume (steps of 0.02 in ln V), and the shape and atoms relaxed, in the same magnetic order, the pressure changes by +2.13 and −1.94 GPa, which is a bulk modulus of 102 GPa. Each 1% of volume changes a by 0.37%, b by 0.33% and c by 0.29%, and the angles too.", "The integral of the spin density's size, which is 0.24 μB per atom, changes by −3.83% when squeezed and by +3.79% when stretched, so d ln m/d ln V is 1.91."]}, "run_times": {"this_property": ["r²SCAN relaxation in a fixed cell, 7 runs (22 atoms, 200 k-points, spin-polarised): from 67 s to 3.9 min (both of those: 4 steps) on 16 vCPUs, summing to 16 min."]}}